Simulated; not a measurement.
{"formula": "RhBr2Cl", "space_group": "Fddd", "property": "orbital make-up of the electronic states", "method": {"name": "r²SCAN+rVV10, with Löwdin's projections of the states", "program": "our DFT code", "known_error": "In our tests on 61 crystals, our DFT code and VASP agreed within 0.05 eV on a centre and 1 point on a share nine times in ten, but another choice of orbitals often changes a share by 10 to 60% of itself, and typically moves a centre by 0.1 eV, or by 0.3 for an early metal's d and 0.7 for a metal's p."}, "notes": ["Our DFT code projects the states on free atoms' orbitals, made orthogonal by Löwdin's method, and our own script averages over energy, so counts and shares are approximate.", "A shell's centre is the mean energy of the middle 80% of its filled states, over all its element's atoms, and its marks are the means around their 10% and 90% points. Its count includes its share of the bonds, so a formally empty shell has one too.", "Energies are from the valence-band top, and states are counted down to −12 eV, or −17 for Br 4p and Cl 3p. A shell may have gaps between its marks, so its centre is a mean and needn't be a level. Weight in a distant band can pull a mark far out, and the centre too.", "The shares of the highest filled and the lowest empty state are means over any states that are degenerate with them. Those within 0.3 eV can differ, since a flatter band nearby can outweigh that state.", "The rest of the states lies in shells that aren't named, such as most elements' outer s, or in no orbital, as between the atoms. Most metals' empty p shells aren't projected on, so their neighbours' counts and shares take in part of that weight.", "These states are calculated without spin–orbit coupling, which would split Br 4p.", "The remaining notes are on the crystal's structure and ground state.", "In our tests on compounds of Rh, Ir, Pd, Pt or Au with oxygen or a halogen, the gap in r²SCAN+rVV10 was typically 30 to 50% narrower than HSE06's, which may itself be too wide."], "values": {"filled_shells": {"Rh 4d": {"electrons_per_atom": 7.8, "centre_eV": -2.18, "lower_mark_eV": -4.7, "upper_mark_eV": -0.3}, "Br 4p": {"electrons_per_atom": 5.2, "centre_eV": -2.72, "lower_mark_eV": -4.8, "upper_mark_eV": -0.5}, "Cl 3p": {"electrons_per_atom": 5.3, "centre_eV": -3.23, "lower_mark_eV": -5.0, "upper_mark_eV": -0.8}}, "shares_within_0.3_eV_of_the_valence_band_top_percent": {"Rh 4d": 48, "Br 4p": 41, "Cl 3p": 10, "the rest": 1}, "shares_within_0.3_eV_of_the_conduction_band_bottom_percent": {"Rh 4d": 50, "Br 4p": 33, "Cl 3p": 12, "the rest": 5}, "shares_of_the_highest_filled_state_percent": {"Rh 4d": 48, "Br 4p": 39, "Cl 3p": 13}, "shares_of_the_lowest_empty_state_percent": {"Rh 4d": 51, "Br 4p": 37, "Cl 3p": 6, "the rest": 6}}, "structure": {"origin_choice": 2, "cell": {"a": 7.282, "b": 10.23, "c": 21.11}, "sites": [["Rh", "16g", 0.125, 0.125, 0.0429], ["Br", "32h", 0.1173, 0.3676, 0.2112], ["Cl", "16e", 0.3459, 0.125, 0.125]], "relaxed_in": "r²SCAN+rVV10", "starting_structure": "a calculated one, made by putting other elements into a structure from the Materials Project or the Crystallography Open Database and relaxing it with the learned potential PET-OMat"}, "ground_state": {"method": "r²SCAN+rVV10", "program": "our DFT code", "energy_above_hull_meV_per_atom": 0, "magnetic_order": "none"}, "run_times": {"this_property": ["Our DFT code, r²SCAN+rVV10 single point with density of states (16 atoms, 5×5×5 k-mesh, 10×10×10 k-mesh for the density of states): 44 s on 16 vCPUs (AMD EPYC)."]}}